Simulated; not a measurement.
{"formula": "Hf2TiS6", "space_group": "C2/m", "property": "point defect", "of": {"defect": "N on S's site", "site": ["S", "4i", 0.0262, 0, 0.2949]}, "method": {"name": "HSE06 supercell at one k-point, with the atoms held where r²SCAN+rVV10 left them after a search in PBEsol, and corrected for its size", "program": "VASP 6.6.1, with our DFT code for the band gap and the permittivities, and pydefect 0.10.1 for the correction"}, "notes": ["Only the nearest neighbours are listed, so longer bonds may be left out.", "A shallow level's depth isn't the hybrid's own, since the model takes its mass and permittivity from the study in r²SCAN."], "caution": "The crystal's structure or ground state is in some doubt; see the notes after the results.", "structure": {"cell": {"a": 13.21, "b": 3.564, "c": 8.495, "beta": 105.65}, "sites": [["Hf", "4i", 0.3342, 0, 0.6719], ["Ti", "2a", 0, 0, 0], ["S", "4i", 0.0262, 0, 0.2949], ["S", "4i", 0.306, 0, 0.3623], ["S", "4i", 0.3689, 0, 0.9778]], "relaxed_in": "r²SCAN+rVV10", "starting_structure": "a calculated one from the Alexandria database"}, "values": {"host_band_gap_eV": 1.31, "stable_charges": [0, -1], "transition_levels": [{"charges": "0/-1", "above_valence_band_eV": 0.0, "below_conduction_band_eV": 1.31, "kind": "shallow acceptor"}]}, "ground_state": {"method": "r²SCAN+rVV10", "program": "our DFT code", "energy_above_hull_meV_per_atom": 14, "magnetic_order": "none"}, "notes_on_the_results": {"notes": ["Charges from +1 to −1 were calculated, in a supercell of 54 atoms whose images lie 10.7 Å apart. There, at one mean-value k-point, away from Γ, VASP relaxed twelve defect structures with PBEsol, and then, with r²SCAN+rVV10, the best at each charge that the defect held. A relaxation stops, often at its first step in the second functional, once it is predicted to gain under 4 meV more in the first or 8 meV in the second, and that gain is counted. One that runs out of steps may have up to 50 meV left. The size correction (after Kumagai and Oba) uses a static permittivity of 6 to over 200 by axis. Of three sites it is on the one that is lowest at a charge of −1, by 0.06 and 0.11 eV in PBEsol. Its other charges were started only there, and on another site its levels may differ.", "VASP then ran HSE06 on two of the defect's structures and on the perfect cell, with the atoms held. Those are the states that were stable in r²SCAN or might become so, and the hybrid hasn't tested any other charge. The valence-band top is the perfect cell's highest level, moved by r²SCAN's step from its k-point to the true top, and the gap of 1.3 eV is HSE06's by our DFT code. These values leave out spin–orbit coupling, which hardly changes the ground state's gap.", "As the Fermi level rises through the gap, the defect's charge goes from 0 to −1. (0/−1) is shallow: no deeper state of its hole was found, and a hydrogen-like model with a calculated band mass of 0.72 free-electron masses binds it by under 0.01 eV. No positive state was found to be stable in the gap.", "Counting from the valence-band top, the study from r²SCAN+rVV10's energies, in the same gap, has (0/−1) shallow, under 0.01 eV from the valence-band top by a hydrogen-like model.", "At a charge of −1, it has 1 Ti at 1.88 Å and 2 Hf at 2.06 Å, where S had 1 Ti at 2.43 Å and 2 Hf at 2.53 Å, and lies 0.7 Å off the site.", "The remaining notes are on the crystal's structure and ground state.", "At its size, the gap in r²SCAN+rVV10 is typically 20 to 40% too narrow, by our tests, and can be under half the real one."], "on_the_method": {"known_error": "Only two deep acceptors' levels were checked, which were 0.06 and 0.13 eV deeper than measured."}}, "run_times": {"this_property": ["Our DFT code, r²SCAN single point, 2 runs (9 atoms): 7 s (60 k-points) and 16 s (225 k-points) on 4 vCPUs (AMD EPYC).", "Our DFT code, r²SCAN single point with band energies (9 atoms, 120 k-points, bands at 206 k-points): 10 s on 16 vCPUs (AMD EPYC).", "Our DFT code, r²SCAN single point with band energies (9 atoms, 120 k-points, bands at 52 k-points): 15 s on 4 vCPUs (AMD EPYC).", "Our DFT code, HSE06 single point with band energies (9 atoms, 96 k-points, bands at 8 k-points): 60 min on 16 vCPUs (AMD EPYC).", "Our DFT code, r²SCAN single point with band energies (9 atoms, 135 k-points, bands at 4 k-points): 9 s on 4 vCPUs (AMD EPYC).", "Our DFT code, r²SCAN DFPT Γ-point phonons, permittivity and Born charges with their ground state (9 atoms, 225 k-points, further k-points of its own for the field's response): 67 s on 16 vCPUs (AMD EPYC).", "Our DFT code, r²SCAN DFPT Γ-point phonons with their ground state (9 atoms, 960 k-points): 1.7 min on 16 vCPUs (AMD EPYC).", "pydefect, finite-size charge corrections, 21 runs: 2 to 3 s each on 4 vCPUs (Intel Xeon), summing to 53 s.", "Its runs, timed or not, include those on the perfect crystal, and the semilocal search for the defect's structures."]}}